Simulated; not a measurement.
{"formula": "Ba2PdCuN", "space_group": "P4/mmm", "property": "relaxed structure and formation energy", "method": {"name": "r²SCAN", "program": "dft", "known_error": "On compounds other than oxides and halides in our tests, it missed measured formation enthalpies by 0.06 eV per atom and volumes by 1.6% on average. Its competing phases and elements may have used any of our builds. Put on one zero, their energies agreed within 0.13 meV per atom in nine of ten, but about one magnetic run in fifty ended in another state."}, "notes": ["A learned potential took the relaxation's first steps, and DFT finished it. No distortion of lower symmetry was looked for, except any that an order of spins or orbitals brings, so the crystal may be unstable against one.", "The hull is built from a list of measured and predicted phases of these elements, in the same method. Most of those were relaxed by a learned potential and then loosely by DFT, which in a few left the potential's cell as it was.", "In our tests the cohesive energies of 22 transition metals missed by 0.4 eV per atom on average, and a compound carries its elements' errors in proportion.", "The formation energy is relative to bcc Ba, fcc Pd (ferromagnetic in r²SCAN, unlike the real metal; the moments lower that metal by about 10 meV per Pd atom), fcc Cu and N₂ molecules.", "Our list of phases has no other structure of this formula, so none was compared."], "caution": "Some of these results are doubtful; see the notes after them.", "values": {"formation_energy_eV_per_atom": -0.441, "energy_above_hull_meV_per_atom": 88, "cohesive_energy_eV_per_atom": 3.81, "band_gap_eV": 0.0, "states_at_fermi_level_per_eV_per_atom": 0.18, "unenhanced_sommerfeld_coefficient_mJ_per_K2_per_mol_of_atoms": 0.42, "density_g_per_cm3": 6.46, "volume_Å3_per_atom": 23.58, "magnetic_order": "none", "dimensions_of_bonding": 3, "is_polar": false, "nearest_neighbours_Å": {"Cu–N": 1.84, "Ba–N": 2.83, "Ba–Pd": 3.38}, "neighbours": {"Ba": "2 N at 2.83 Å (180° apart), 4 Pd at 3.38 Å and 4 Cu at 3.38 Å", "Pd": "8 Ba at 3.38 Å", "Cu": "2 N at 1.84 Å (180° apart) and 8 Ba at 3.38 Å", "N": "2 Cu at 1.84 Å (180° apart) and 4 Ba at 2.83 Å [NCu₂Ba₄ octahedron]"}, "shortest_distances_of_other_pairs_Å": {"Ba–Ba": 3.68, "Pd–Pd": 3.68, "Cu–Cu": 3.68}, "lowest_mixture_of_other_formulas": [{"formula": "BaCuN", "space_group": "C2/c", "share_of_atoms": 0.6, "formation_energy_eV_per_atom": -0.489, "structure_is_from": "the Materials Project"}, {"formula": "BaPd", "space_group": "P6_3/mmc", "share_of_atoms": 0.4, "formation_energy_eV_per_atom": -0.589, "structure_is_from": "the Materials Project"}], "energy_above_that_mixture_meV_per_atom": 88}, "structure": {"cell": {"a": 5.658, "c": 3.682}, "sites": [["Ba", "2e", 0, 0.5, 0.5], ["Pd", "1a", 0, 0, 0], ["Cu", "1c", 0.5, 0.5, 0], ["N", "1d", 0.5, 0.5, 0.5]], "relaxed_in": "r²SCAN", "before_relaxation": {"source": "a calculated one from the Alexandria database", "space_group": "P4/mmm", "cell": {"a": 5.717, "c": 3.724}, "sites": [["Ba", "2e", 0, 0.5, 0.5], ["Pd", "1a", 0, 0, 0], ["Cu", "1c", 0.5, 0.5, 0], ["N", "1d", 0.5, 0.5, 0.5]]}}, "notes_on_the_results": {"notes": ["The states at the Fermi level are averaged over about 0.1 eV. Its bands overlap so little that this average may be what gives it most of them, so they and the Sommerfeld coefficient are only rough.", "No lower state came from starting with parallel spins.", "It has no gap, as the valence and conduction bands overlap, by at least 0.20 eV.", "Its bands, in r²SCAN, touch or overlap only slightly, and that functional can close a real gap."]}, "run_times": {"relaxation_and_ground_state": ["The learned potential PET-MAD, first guess at the structure, which DFT may not use (5 atoms): 7 s on 4 vCPUs (AMD EPYC).", "r²SCAN single point, 5 runs (5 atoms): from 10 s (300 k-points, light settings) to 20 s (720 k-points) on 4 vCPUs (Intel Xeon), summing to 77 s.", "r²SCAN relaxation (5 atoms, 320 k-points, 4 steps): 21 s on 4 vCPUs (Intel Xeon).", "r²SCAN single point with band energies, 2 runs (5 atoms, 350 k-points): 16 s (bands at 38 k-points) and 19 s (bands at 188 k-points) on 4 vCPUs (Intel Xeon).", "r²SCAN single point with band energies (5 atoms, 350 k-points, bands at 565 k-points): 8 s on 16 vCPUs (Intel Xeon).", "Together these used 11 vCPU-minutes."]}}